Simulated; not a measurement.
{"formula": "CaLa2HfP4", "space_group": "P2/m", "property": "plasma frequency and Fermi velocity", "method": {"name": "r²SCAN", "program": "The DFT code and BoltzTraP2 26.3.1", "known_error": "In our tests on 28 metals, its plasma frequencies missed the measured ones by 13% in the median and were mostly too high, most of all in the magnets Fe and FeSn, at 1.7 and 2.6 times the measured."}, "notes": ["The sums over the Fermi surface are at 300 K, without spin–orbit coupling. The plasma frequency is Drude's, unscreened. All electrons are taken to have one mean free path λ, which isn't calculated. Correlations that make electrons heavier are left out."], "caution": "Some of these results are doubtful; see the notes after them.", "structure": {"cell": {"a": 7.02, "b": 4.083, "c": 7.126, "beta": 109.16}, "sites": [["Ca", "1a", 0, 0, 0], ["La", "1e", 0.5, 0.5, 0], ["La", "1g", 0.5, 0, 0.5], ["Hf", "1f", 0, 0.5, 0.5], ["P", "2m", 0.2222, 0, 0.7276], ["P", "2n", 0.2305, 0.5, 0.2621]], "relaxed_in": "r²SCAN", "starting_structure": "a calculated one from the Alexandria database"}, "values": {"plasma_frequency_eV": 1.44, "rms_fermi_velocity_1e5_m_per_s": 4.12, "resistivity_times_mean_free_path_1e-16_ohm_m2": 103, "lowest_plasma_frequency_eV": 1.31, "highest_plasma_frequency_eV": 1.5, "resistivity_times_mean_free_path_along_best_axis_1e-16_ohm_m2": 96.1, "resistivity_times_mean_free_path_along_worst_axis_1e-16_ohm_m2": 118}, "ground_state": {"method": "r²SCAN", "program": "dft", "energy_above_hull_meV_per_atom": 89, "magnetic_order": "none"}, "notes_on_the_results": {"notes": ["The plasma frequency is 1.31 eV at 14° from [10−1] and 1.50 across that direction, with a root mean square of 1.44. On their own k-mesh, these sums have 0.11 states per eV and atom at the Fermi level.", "The resistivity times λ is 96.1 × 10⁻¹⁶ Ω m² at 15° from [101], 97.1 along b and 118 at 14° from [10−1], with a harmonic mean of 103.", "A check of the slopes at some points suggests that the interpolation makes the plasma frequency about 5% too low.", "In this method it has few carriers, whose number rests on a slight overlap of the bands, so these figures are only rough."]}, "run_times": {"this_property": ["r²SCAN single point with band energies, 18 runs (8 atoms, 240 k-points): from 8 s (bands at 113 k-points) to 41 s (bands at 2,056 k-points) on 16 vCPUs, summing to 7.3 min.", "BoltzTraP2, band interpolation and Boltzmann transport, 4 runs (8 atoms, 5 bands): from 3 s (113 irreducible k-points) to 27 s (2,194 irreducible k-points) on 4 vCPUs (AMD EPYC), summing to 37 s.", "BoltzTraP2, band interpolation and Boltzmann transport, 2 runs (8 atoms, 5 bands): 89 s (6,168 irreducible k-points) and 8.9 min (13,051 irreducible k-points) on 32 vCPUs (AMD EPYC).", "Together these used 7.5 vCPU-hours."]}}